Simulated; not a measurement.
{"formula": "BiNpO4", "space_group": "P4/mmm", "property": "band gap", "method": {"name": "HSE06, without phonons or spin–orbit coupling", "program": "dft", "known_error": "We have no test on such magnets, and in our tests on four magnetic dioxides of actinides HSE06 missed the measured gap by 0.3 eV on average."}, "notes": ["The least direct gap is taken within one spin.", "Spin–orbit coupling, which is left out, may narrow or close this gap.", "In our tests on 266 insulators with bismuth, it took 0.45 eV off the gap in the median, and up to 1.7.", "HSE06 with spin–orbit coupling isn't set up here for magnets.", "The remaining notes are on the crystal's structure and ground state.", "A partly filled 5f shell has several states in r²SCAN, and a calculation can end in one that is up to 0.1 eV per atom above the lowest, with another gap and another ranking of the magnetic orders.", "The ground state's moments on neptunium are the spins alone, without the orbital moments that spin–orbit coupling brings. The real moments on neptunium, and their order, may be quite different, or they may vanish.", "r²SCAN puts the filled 5f levels of neptunium too high and the empty ones too low, so the real gap may be much wider than r²SCAN's, as it was by 1.5 to 2 eV in our tests of three dioxides.", "r²SCAN can choose the wrong magnetic order, or give one to a crystal that really has none."], "caution": "The crystal's structure or ground state is in some doubt; see the notes after the results.", "values": {"band_gap_eV": 0.87, "gap_type": "indirect", "valence_top_at": "R", "conduction_bottom_at": "Z", "least_direct_gap_eV": 1.15, "least_direct_gap_at": "R", "band_gap_with_spin_orbit_eV": null}, "structure": {"cell": {"a": 3.812, "c": 5.501}, "sites": [["Bi", "1a", 0, 0, 0], ["Np", "1d", 0.5, 0.5, 0.5], ["O", "4i", 0, 0.5, 0.2704]], "relaxed_in": "r²SCAN", "starting_structure": "a calculated one, made by putting other elements into a structure from the Materials Project or the Crystallography Open Database and relaxing it with the learned potential PET-OMat"}, "ground_state": {"method": "r²SCAN", "program": "dft", "energy_above_hull_meV_per_atom": 78, "band_gap_eV": 0.1, "band_gap_with_spin_orbit_eV": 0.0, "magnetic_order": "ferromagnetic", "kind_of_order_is_decided_in_this_method": false}, "notes_on_the_results": {"notes": ["Both edges belong to the majority spin.", "The remaining notes are on the crystal's structure and ground state.", "The magnetic order is undecided, since the lowest states are too close to rank with confidence.", "The gap depends on the order: in r²SCAN and on the same k-points, another state, with opposed spins and no net moment, has a gap that is 0.06 eV wider."]}, "run_times": {"this_property": ["HSE06 single point with band energies, 2 runs (6 atoms, 108 k-points, bands at 5 k-points, spin-polarised): 53 to 56 s each on 16 vCPUs (Intel Xeon).", "PBEsol+U single point, 2 runs (6 atoms, 32 k-points, spin-polarised): 6 to 7 s each on 4 vCPUs (Intel Xeon).", "PBEsol+U search for the lowest filling of the orbitals (6 atoms, 32 k-points, spin-polarised, light settings): 15 s on 4 vCPUs (Intel Xeon).", "Together these used 31 vCPU-minutes."]}}